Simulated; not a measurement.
{"formula": "Hf2TiNi2", "space_group": "P4/mbm", "property": "optical response and colour of a metal", "method": {"name": "r²SCAN", "program": "dft", "known_error": "In our tests on 21 metals, its reflectance near 633 nm missed the measured one by 4 percentage points in the median, but by 19 to 28 in copper, TiN and AuAl₂, and in an earlier test by 38 in VN."}, "notes": ["The spectrum is that of independent particles, without local fields or spin–orbit coupling. The free electrons' damping isn't calculated, but taken as 0.1 eV. The transitions between bands are smeared by 0.1 eV, and their lifetimes, which would smooth peaks and dips, are left out.", "A reflectance is a flat surface's at normal incidence, and the colour is that of its mirror reflection in daylight. They and ε are means over polarisations. The film is free-standing and has that mean ε, and the sunlight is AM1.5G. The sphere is far smaller than the wavelength, and a value for a range is a mean over photon energy.", "The lowest plasmon is taken as the first energy at which ε₁ rises through zero with an ε₂ under 2, or under 5 if that zero is sharp. The strongest peak of energy loss can lie far higher. Over 8 eV ε₁ often grazes zero, so the plasmon can be many eV wide, and another zero could have counted. Its energy hasn't been tested against measurement."], "structure": {"cell": {"a": 7.148, "c": 3.191}, "sites": [["Hf", "4g", 0.1695, 0.6695, 0], ["Ti", "2b", 0, 0, 0.5], ["Ni", "4h", 0.3734, 0.8734, 0.5]], "relaxed_in": "r²SCAN", "starting_structure": "a calculated one from the Alexandria database"}, "values": {"unscreened_plasma_energy_of_free_electrons_eV": 2.46, "least_unscreened_plasma_energy_over_polarisations_eV": 2.03, "polarisation_of_plasmon_and_onset": "along c", "lowest_plasmon_eV": 8.61, "interband_onset_eV": null, "reflectance_percent": {"450 nm": 45, "550 nm": 55, "633 nm": 57, "650 nm": 57}, "permittivity_at_633_nm": {"ε1": -3.7, "ε2": 18}, "interband_ε2": {"0.5 eV": 85, "0.75 eV": 69, "1 eV": 59, "1.25 eV": 45, "1.5 eV": 27, "2 eV": 17, "3 eV": 12, "5 eV": 9.0}, "plasmonic_quality_−ε1/ε2_at_633_nm": 0.21, "colour_CIELAB": {"L*": 79, "a*": -1, "b*": 8, "C*": 8}, "sunlight_absorbed_by_an_opaque_piece_percent": 39, "daylight_through_a_10_nm_film_percent": 27, "width_of_hyperbolic_range_eV": 0.0, "absorption_of_a_small_sphere_in_water_um2_per_um3": {"400 to 700 nm": 17, "700 to 1350 nm": 4.4}, "mean_interband_ε2_from_800_to_2500_nm": 56}, "ground_state": {"method": "r²SCAN", "program": "dft", "energy_above_hull_meV_per_atom": 73, "magnetic_order": "none"}, "notes_on_the_results": {"notes": ["The free electrons' plasma energy is 2.46 eV (2.0 across c and 3.2 along c). The plasmon is given for light polarised along c, where the crystal conducts best. That polarisation's ε₁ first rises through zero at 0.37 eV, but with an ε₂ of 132 that is too damped to count as a plasmon. The lowest zero that is sharp, or has little loss, is the plasmon at 8.61 eV.", "Up to 8 eV, the mean ε₂ of the transitions between bands has a local peak of 16 at 3.8 eV. For light polarised along c, the ε₂ of the transitions between bands is already over 1 at 0.3 eV, the lowest energy that is looked at, so no onset is given. A clear window, in which it stays under 1 just above the plasmon, is looked for only where the plasmon lies under 5 eV.", "At 633 nm, by axis, ε is 0.94 + 18i across c and −13 + 18i along c. Depending on the polarisation, it reflects 51% across c and 69% along c, a contrast of 18 points.", "The absorption of a small sphere of it in water has no strong, clear peak between 0.5 and 5 eV, but rises to 59 μm² per μm³ by 5 eV. The sphere's plasmon needs ε₁ near −3.5 and a small ε₂.", "From 1.85 eV to 2.48 eV, ε₁ is negative for one polarisation and positive for another, and that is the widest of several such stretches. But to count as hyperbolic it has to be larger in size than ε₂ in both, and no such range is 0.05 eV wide. Within that stretch it comes nearest at 2.12 eV, where ε is 2.0 + 18i across c and −10 + 15i along c."]}, "run_times": {"this_property": ["r²SCAN single point with independent-particle optics (10 atoms, 350 k-points, 175-point k-mesh for the optics, 202 bands, k·p interpolation between the k-points): 2.2 min on 4 vCPUs (Intel Xeon)."]}}